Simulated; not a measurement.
{"formula": "Ba2MgNiIn6", "space_group": "R-3m", "property": "plasma frequency and Fermi velocity", "method": {"name": "r²SCAN", "program": "The DFT code and BoltzTraP2 26.3.1", "known_error": "In our tests on 28 metals, its plasma frequencies missed the measured ones by 13% in the median and were mostly too high, most of all in the magnets Fe and FeSn, at 1.7 and 2.6 times the measured."}, "notes": ["BoltzTraP2 interpolated the bands from 231 irreducible k-points. The sums over the Fermi surface are at 300 K, without spin–orbit coupling. The plasma frequency is Drude's, unscreened. All electrons are taken to have one mean free path λ, which isn't calculated. Correlations that make electrons heavier are left out."], "structure": {"cell": {"a": 7.021, "c": 20.315}, "sites": [["Ba", "6c", 0, 0, 0.2913], ["Mg", "3a", 0, 0, 0], ["Ni", "3b", 0, 0, 0.5], ["In", "18h", 0.1455, 0.8545, 0.1139]], "relaxed_in": "r²SCAN", "starting_structure": "a calculated one from the Alexandria database"}, "values": {"plasma_frequency_eV": 3.11, "rms_fermi_velocity_1e5_m_per_s": 5.0, "resistivity_times_mean_free_path_1e-16_ohm_m2": 27.6, "lowest_plasma_frequency_eV": 2.68, "highest_plasma_frequency_eV": 3.3, "resistivity_times_mean_free_path_along_best_axis_1e-16_ohm_m2": 24.7, "resistivity_times_mean_free_path_along_worst_axis_1e-16_ohm_m2": 35.8}, "ground_state": {"method": "r²SCAN", "program": "dft", "energy_above_hull_meV_per_atom": 112, "magnetic_order": "none"}, "notes_on_the_results": {"notes": ["The plasma frequency is 3.30 eV in the ab plane and 2.68 along c, with a root mean square of 3.11. On their own k-mesh, these sums have 0.43 states per eV and atom at the Fermi level.", "The resistivity times λ is 24.7 × 10⁻¹⁶ Ω m² in the ab plane and 35.8 along c, with a harmonic mean of 27.6."]}, "run_times": {"this_property": ["r²SCAN single point with band energies (10 atoms, 196 k-points, bands at 40 k-points): 27 s on 4 vCPUs (Intel Xeon).", "r²SCAN single point with band energies, 4 runs (10 atoms, 196 k-points): from 8 s (bands at 94 k-points) to 31 s (bands at 320 k-points) on 16 vCPUs, summing to 74 s.", "BoltzTraP2, band interpolation and Boltzmann transport, 3 runs (10 atoms, 4 bands): from 4 s (231 irreducible k-points) to 7 s (94 irreducible k-points) on 4 vCPUs, summing to 17 s.", "Together these used 23 vCPU-minutes."]}}